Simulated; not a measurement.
{"formula": "C32H32N2O3", "space_group": "C2", "property": "relaxed structure and formation energy", "method": {"name": "r²SCAN+rVV10", "program": "dft", "known_error": "On molecular and organic crystals with hydrogen in our tests, none with a Hubbard U, it put 14 formation energies 0.1 eV per atom below their measured enthalpies, and made volumes 5% too small, on average. Its competing phases and elements may have used any of our builds. Put on one zero, their energies agreed within 0.13 meV per atom in nine of ten, but about one magnetic run in fifty ended in another state."}, "notes": ["The hull is built from a list of measured and predicted phases of these elements, in the same method. Most of those were relaxed by a learned potential and then loosely by DFT, which in a few left the potential's cell as it was.", "The formation energy leaves out zero-point energy, which matters with so much hydrogen, and in our tests those of compounds rich in N–H bonds lay 0.06 to 0.19 eV per atom below their measured enthalpies.", "The cohesive energy is relative to free atoms, and not to free molecules.", "An organic compound can lie far above the hull and still keep, since its bonds change only over high barriers.", "The groups are judged by their atoms' distances, and leave out bonds to metals.", "A label such as C1 counts that element's sites, in the structure's order.", "The formation energy is relative to graphite, H₂ molecules, O₂ molecules and N₂ molecules.", "Our list of phases has no other structure of this formula, so none was compared.", "In a crystal of molecules, the gap in r²SCAN+rVV10 was typically 35 to 45% narrower than by G₀W₀ in our tests."], "values": {"formation_energy_eV_per_atom": -0.133, "energy_above_hull_meV_per_atom": 144, "cohesive_energy_eV_per_atom": 5.05, "band_gap_eV": 3.61, "gap_is_direct": true, "least_direct_gap_eV": 3.61, "density_g_per_cm3": 1.36, "volume_Å3_per_atom": 8.71, "magnetic_order": "none", "covalent_groups_of_non_metals_per_formula_unit": {"C16H15NO": 2, "H2O": 1}, "dimensions_of_bonding": 0, "is_polar": true, "nearest_neighbours_Å": {"H–O": 0.97, "H–N": 1.01, "C–H": 1.08, "C–O": 1.35, "C–C": 1.37, "C–N": 1.37}, "neighbours": {"C1": "3 H at 1.09 Å and 1 C at 1.53 Å", "C2, C4, C5, C6, C9, C10, C11 and C12": "1 H at 1.08 to 1.09 Å and 2 C at 1.38 to 1.41 Å (C–C–C 117 to 122°)", "C3": "1 O at 1.35 Å and 2 C at 1.40 and 1.41 Å", "C7": "1 H at 1.10 Å and 3 C (1 at 1.50, 1 at 1.52 and 1 at 1.53 Å)", "C8, C15 and C16": "3 C at 1.37 to 1.52 Å", "C13": "1 N at 1.37 Å and 2 C at 1.39 and 1.42 Å", "C14": "1 H at 1.08 Å, 1 C at 1.37 Å and 1 N at 1.38 Å (C–C–N 110°)", "H1, H2, H5, H6, H7, H8, H9, H10, H11, H12, H13, H14 and H15": "1 C at 1.08 to 1.10 Å", "H3": "1 O at 0.97 Å", "H4": "1 O at 0.98 Å, facing 1 O at 1.80 Å (O–H···O 174°)", "H16": "1 N at 1.01 Å, facing 1 N at 2.36 Å (N–H···N 159°)", "O1": "2 H at 0.97 Å (105° apart)", "O2": "1 H at 0.98 Å and 1 C at 1.35 Å", "N": "1 H at 1.01 Å and 2 C at 1.37 and 1.38 Å (C–N–C 109°)"}, "lowest_mixture_of_other_formulas": [{"formula": "C", "share_of_atoms": 0.391}, {"formula": "CH4", "space_group": "I-43m", "share_of_atoms": 0.362, "formation_energy_eV_per_atom": -0.258, "structure_is_from": "the Materials Project"}, {"formula": "NH3·H2O", "space_group": "Pbca", "share_of_atoms": 0.203, "formation_energy_eV_per_atom": -0.675}, {"formula": "H2O", "space_group": "R-3", "share_of_atoms": 0.043, "formation_energy_eV_per_atom": -1.067, "structure_is_from": "the Materials Project"}], "energy_above_that_mixture_meV_per_atom": 144}, "structure": {"cell": {"a": 18.032, "b": 5.444, "c": 12.286, "beta": 94.98}, "sites": [["C", "4c", 0.0555, 0, 0.2886], ["C", "4c", 0.0735, 0.4748, 0.6362], ["C", "4c", 0.1055, 0.3014, 0.0858], ["C", "4c", 0.1081, 0.3133, 0.9726], ["C", "4c", 0.1097, 0.6674, 0.6958], ["C", "4c", 0.1135, 0.2863, 0.5927], ["C", "4c", 0.1333, 0.0923, 0.2681], ["C", "4c", 0.1403, 0.1072, 0.146], ["C", "4c", 0.1452, 0.1323, 0.9183], ["C", "4c", 0.1771, 0.9296, 0.0897], ["C", "4c", 0.18, 0.9392, 0.9769], ["C", "4c", 0.1865, 0.6751, 0.7138], ["C", "4c", 0.1908, 0.2956, 0.6108], ["C", "4c", 0.1862, 0.7272, 0.3845], ["C", "4c", 0.1934, 0.9395, 0.3258], ["C", "4c", 0.2283, 0.487, 0.6717], ["H", "4c", 0.013, 0.1142, 0.2451], ["H", "4c", 0.0132, 0.4731, 0.6247], ["H", "4c", 0.0374, 0.9248, 0.9739], ["H", "4c", 0.0484, 0.5995, 0.0916], ["H", "4c", 0.0468, 0.0051, 0.3756], ["H", "4c", 0.0486, 0.8107, 0.2605], ["H", "4c", 0.0768, 0.8118, 0.7283], ["H", "4c", 0.0815, 0.4645, 0.9268], ["H", "4c", 0.0859, 0.136, 0.5476], ["H", "4c", 0.1388, 0.281, 0.2993], ["H", "4c", 0.137, 0.6298, 0.404], ["H", "4c", 0.147, 0.1472, 0.8304], ["H", "4c", 0.204, 0.7788, 0.1352], ["H", "4c", 0.2094, 0.7968, 0.9366], ["H", "4c", 0.2141, 0.8248, 0.7591], ["H", "4c", 0.2344, -0.0162, 0.5352], ["O", "2a", 0, 0.816, 0], ["O", "4c", 0.0694, 0.472, 0.1416], ["N", "4c", 0.2445, 0.142, 0.5766]], "relaxed_in": "r²SCAN+rVV10", "before_relaxation": {"source": "a measured one from the Crystallography Open Database", "space_group": "C2", "cell": {"a": 18.258, "b": 5.636, "c": 12.333, "beta": 95.49}, "sites": [["C", "4c", 0.0587, 0, 0.2902], ["C", "4c", 0.074, 0.483, 0.6331], ["C", "4c", 0.1071, 0.2957, 0.0873], ["C", "4c", 0.1095, 0.3096, 0.9748], ["C", "4c", 0.1101, 0.6687, 0.692], ["C", "4c", 0.1128, 0.3003, 0.5911], ["C", "4c", 0.1353, 0.0907, 0.2693], ["C", "4c", 0.1413, 0.1071, 0.1468], ["C", "4c", 0.1458, 0.1359, 0.9207], ["C", "4c", 0.177, 0.9364, 0.0904], ["C", "4c", 0.1798, 0.9481, 0.9782], ["C", "4c", 0.1858, 0.6751, 0.7109], ["C", "4c", 0.1894, 0.3069, 0.6099], ["C", "4c", 0.1894, 0.7371, 0.3837], ["C", "4c", 0.1958, 0.9419, 0.3265], ["C", "4c", 0.2267, 0.4904, 0.67], ["H", "4c", 0.021, 0.101, 0.2516], ["H", "4c", 0.0218, 0.4831, 0.6219], ["H", "4c", 0.033, 0.897, 0.9786], ["H", "4c", 0.0499, 0.567, 0.0945], ["H", "4c", 0.0534, 0.0046, 0.3685], ["H", "4c", 0.0526, 0.8365, 0.2638], ["H", "4c", 0.0819, 0.7928, 0.7194], ["H", "4c", 0.0863, 0.438, 0.9352], ["H", "4c", 0.0883, 0.1748, 0.5509], ["H", "4c", 0.1405, 0.255, 0.2996], ["H", "4c", 0.1443, 0.6618, 0.395], ["H", "4c", 0.1473, 0.1456, 0.8441], ["H", "4c", 0.2004, 0.8077, 0.1296], ["H", "4c", 0.2046, 0.829, 0.9414], ["H", "4c", 0.2097, 0.802, 0.7508], ["H", "4c", 0.2324, 0.033, 0.5383], ["O", "2a", 0, 0.8053, 0], ["O", "4c", 0.0716, 0.4616, 0.1438], ["N", "4c", 0.242, 0.1552, 0.5774]]}}, "measured": ["Measured at 150 K: a = 18.258 Å, b = 5.636 Å, c = 12.333 Å and β = 95.49° (Fleischer and Pospech, RSC Adv., 2014; COD 7218829). The relaxed volume is 4.9% smaller. In the measured cell, the relaxed fractional coordinates put every atom but H within 0.09 Å of its measured place, and every H within 0.27 Å. A measured place of H is often rough, above all where it was found with X-rays, which hardly see H and put it too near the atom that it is bonded to."], "notes_on_the_results": {"notes": ["DFT reaches this structure both by itself and after a learned potential has taken the relaxation's first steps. No distortion of lower symmetry was looked for, except any that an order of spins or orbitals brings, so the crystal may be unstable against one.", "The strongest bonds, judged by their lengths, form separate C₁₆H₁₅ON and H₂O groups, and the shortest contact between those is H–O at 1.80 Å. Between atoms other than H it is O–O at 2.78 Å.", "No moments survive from a start with parallel spins.", "The band gap is direct, at the zone-boundary point k = (1, 0, 0). Here k is in the reciprocal axes of the conventional cell."]}, "run_times": {"relaxation_and_ground_state": ["The learned potential PET-MAD, first guess at the structure, which DFT may not use (69 atoms): 44 s on 4 vCPUs (AMD EPYC).", "r²SCAN+rVV10 single point, 2 runs (69 atoms, 16 k-points, spin-polarised): 10 to 17 s each on 16 vCPUs (AMD EPYC).", "r²SCAN+rVV10 relaxation, 4 runs (69 atoms): from 15 s (12 k-points, 5 steps) to 57 s (16 k-points, 14 steps) on 16 vCPUs, summing to 2.2 min.", "r²SCAN+rVV10 single point with band energies, 2 runs (69 atoms, 25 k-points): 22 s (bands at 5 k-points) and 42 s (bands at 35 k-points) on 16 vCPUs (Intel Xeon).", "Together these used 62 vCPU-minutes."]}}